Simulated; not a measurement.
{"formula": "C16H12BrClO2S", "space_group": "P-1", "property": "band gap", "method": {"name": "HSE06, without phonons or spin–orbit coupling, but for the values that name the coupling", "program": "dft", "known_error": "In our tests on crystals of molecules or rare-gas atoms, HSE06's gap was 2 to 4.6 eV narrower than our G₀W₀'s and 3.8 narrower than one measured band gap, though 0.3 above one edge of absorption."}, "notes": ["HSE06's band edges were sought on its k-mesh, at points where the ground state's bands lie at or near their edges, and where its own levels pointed to a narrower gap. So a place that symmetry doesn't fix is usually taken from those bands, and is only rough.", "Coordinates of k are in the reciprocal axes of the conventional cell."], "values": {"band_gap_eV": 4.14, "gap_type": "indirect", "valence_top_at": "zone-boundary point k = (0, 0.5, 0.5)", "conduction_bottom_at": "near k = (0.51, 0.19, 0.27)", "least_direct_gap_eV": 4.27, "least_direct_gap_at": "zone-boundary point k = (0.5, 0.5, 0.5)", "band_gap_with_spin_orbit_eV": 4.14}, "structure": {"cell": {"a": 6.066, "b": 9.886, "c": 12.494, "alpha": 83.83, "beta": 79.58, "gamma": 86.61}, "sites": [["C", "2i", 0.0065, 0.2258, 0.0017], ["C", "2i", 0.0148, 0.5558, 0.7842], ["C", "2i", 0.0336, 0.3197, 0.0725], ["C", "2i", 0.0414, 0.1515, 0.5692], ["C", "2i", 0.0547, 0.629, 0.5706], ["C", "2i", 0.113, 0.6599, 0.8301], ["C", "2i", 0.1757, 0.2057, 0.9014], ["C", "2i", 0.1671, 0.3238, 0.4251], ["C", "2i", 0.1769, 0.4801, 0.1452], ["C", "2i", 0.1787, 0.7981, 0.423], ["C", "2i", 0.1872, 0.8488, 0.9675], ["C", "2i", 0.2156, 0.2115, 0.4947], ["C", "2i", 0.2271, 0.6862, 0.4941], ["C", "2i", 0.3059, 0.7349, 0.8006], ["C", "2i", 0.3385, 0.8275, 0.8716], ["C", "2i", 0.3484, 0.5782, 0.1477], ["H", "2i", 0.1192, 0.1347, 0.8522], ["H", "2i", 0.2111, 0.3019, 0.8512], ["H", "2i", 0.2217, 0.9235, 0.0191], ["H", "2i", 0.3013, 0.3752, 0.3688], ["H", "2i", 0.2832, 0.6522, 0.2056], ["H", "2i", 0.3113, 0.8451, 0.363], ["H", "2i", 0.3349, 0.165, 0.9235], ["H", "2i", 0.3862, 0.1709, 0.4912], ["H", "2i", 0.3963, 0.6423, 0.4882], ["H", "2i", 0.401, 0.6302, 0.0665], ["H", "2i", 0.4244, 0.7226, 0.7262], ["H", "2i", 0.4964, 0.5268, 0.1746], ["O", "2i", 0.21, 0.4044, 0.0578], ["O", "2i", 0.3665, 0.4695, 0.6495], ["S", "2i", 0.1166, 0.4831, 0.6613], ["Br", "2i", 0.1123, -0.0024, 0.6633], ["Cl", "2i", 0.4193, 0.0796, 0.1621]], "relaxed_in": "r²SCAN+rVV10", "starting_structure": "a measured one from the Crystallography Open Database"}, "ground_state": {"method": "r²SCAN+rVV10", "program": "dft", "energy_above_hull_meV_per_atom": 243, "band_gap_eV": 3.37, "magnetic_order": "none"}, "notes_on_the_results": {"notes": ["Spin–orbit coupling doesn't change the gap in r²SCAN on this structure, and so is taken not to change HSE06's."]}, "run_times": {"this_property": ["HSE06 single point with band energies (66 atoms, 8 k-points, bands at 5 k-points): 21 s on 32 vCPUs (AMD EPYC).", "r²SCAN single point, 2 runs (66 atoms): 7 s (16 k-points) and 48 s (64 k-points) on 16 vCPUs.", "r²SCAN single point with band energies, 3 runs (66 atoms, 16 k-points): from 21 s (bands at 73 k-points) to 85 s (bands at 86 k-points) on 16 vCPUs, summing to 2.4 min.", "r²SCAN+SOC single point with band energies (66 atoms, 16 k-points, with a search for the band edges over many further k-points): 41 s on 16 vCPUs (Intel Xeon).", "Together these used 74 vCPU-minutes.", "Of these, the runs added for a study of the band edges with spin–orbit coupling (methods run: r²SCAN, r²SCAN+SOC) used 63 vCPU-minutes.", "A calculation may also rest on runs that weren't added for it."]}}